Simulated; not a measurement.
{"formula": "ZnGa", "space_group": "P4/mmm", "property": "relaxed structure and formation energy", "method": {"name": "r²SCAN", "program": "dft", "known_error": "On alloys and other crystals with few anions or none in our tests, it missed measured formation enthalpies by 0.05 eV per atom and volumes by 1.5% on average. Its competing phases and elements may have used any of our builds. Put on one zero, their energies agreed within 0.13 meV per atom in nine of ten, but about one magnetic run in fifty ended in another state."}, "notes": ["A learned potential took the relaxation's first steps, and DFT finished it. No distortion of lower symmetry was looked for, except any that an order of spins or orbitals brings, so the crystal may be unstable against one.", "The hull is built from a list of measured and predicted phases of these elements, in the same method. Most of those were relaxed by a learned potential and then loosely by DFT, which in a few left the potential's cell as it was.", "The states at the Fermi level are averaged over about 0.1 eV.", "The formation energy is relative to hcp Zn and α-Ga."], "structure": {"cell": {"a": 2.834, "c": 3.949}, "sites": [["Zn", "1a", 0, 0, 0], ["Ga", "1d", 0.5, 0.5, 0.5]], "relaxed_in": "r²SCAN", "before_relaxation": {"source": "a calculated one from the Alexandria database", "space_group": "P4/mmm", "cell": {"a": 2.959, "c": 3.908}, "sites": [["Zn", "1a", 0, 0, 0], ["Ga", "1d", 0.5, 0.5, 0.5]]}}, "values": {"formation_energy_eV_per_atom": 0.104, "energy_above_hull_meV_per_atom": 104, "cohesive_energy_eV_per_atom": 2.05, "band_gap_eV": 0.0, "states_at_fermi_level_per_eV_per_atom": 0.31, "unenhanced_sommerfeld_coefficient_mJ_per_K2_per_mol_of_atoms": 0.74, "density_g_per_cm3": 7.07, "volume_Å3_per_atom": 15.86, "magnetic_order": "none", "dimensions_of_bonding": 3, "is_polar": false, "nearest_neighbours_Å": {"Zn–Ga": 2.81}, "neighbours": {"Zn": "8 Ga at 2.81 Å and 4 Zn at 2.83 Å [cuboctahedron]", "Ga": "8 Zn at 2.81 Å and 4 Ga at 2.83 Å [cuboctahedron]"}, "lowest_mixture_of_other_formulas": [{"formula": "Ga", "share_of_atoms": 0.5}, {"formula": "Zn", "share_of_atoms": 0.5}], "energy_above_that_mixture_meV_per_atom": 104}, "notes_on_the_results": {"notes": ["Another structure of this formula, one from Alexandria in space group Cmcm, lies 54 meV per atom below the crystal. That structure has a formation energy of 0.051 eV per atom and 16.0 Å³ per atom, and is listed with 4 atoms in its primitive cell. On its own mesh of k-points, that structure's gap is zero in r²SCAN.", "The relaxed crystal is itself among the listed phases, one built by analogy with a form of MgGa.", "No lower state came from starting with parallel spins."]}, "run_times": {"relaxation_and_ground_state": ["The learned potential PET-MAD, first guess at the structure, which DFT may not use (2 atoms): 11 s on 4 vCPUs (Intel Xeon).", "r²SCAN single point, 4 runs (2 atoms): from 4 s (1,694 k-points, light settings) to 7 s (1,694 k-points, spin-polarised, light settings) on 4 vCPUs (Intel Xeon), summing to 22 s.", "r²SCAN relaxation, 2 runs (2 atoms): 16 s (2,704 k-points, 7 steps) and 22 s (6,358 k-points, 4 steps) on 4 vCPUs (Intel Xeon).", "r²SCAN single point with band energies (2 atoms, 1,372 k-points, bands at 531 k-points): 7 s on 4 vCPUs (Intel Xeon).", "Together these used 5.2 vCPU-minutes."]}}